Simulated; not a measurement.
{"formula": "Mo2O4(SO4)", "space_group": "P2_1", "property": "electric field gradients and quadrupole couplings", "method": {"name": "r²SCAN+U (U = 2.7 eV on Mo)", "program": "dft", "known_error": "In our tests on 74 crystals, none a known magnet or with a U, 83 quadrupole couplings lay typically 10% from the measured ones, but small ones can be far off, and in four salts with nearly degenerate d orbitals Fe's Mössbauer splittings were mostly 1.6 to 3 times too large."}, "notes": ["The gradients are for atoms at rest. Vzz is the tensor's principal value of largest size. A coupling is the size of eQVzz/h, for the isotope's tabulated quadrupole moment Q (Stone, IAEA, INDC(NDS)-0833, 2021). A site's number counts its element's sites in the structure's order.", "The gradients are those of the magnetic state, whose order, uneven filling of the orbitals or slight distortion can give a site a gradient or an asymmetry that the structure's symmetry forbids. Where it makes a site's atoms differ, the largest is given. An NQR line leaves out the hyperfine field of that order, which would split it.", "The remaining notes are on the crystal's structure and ground state.", "The gap in r²SCAN+U may be too narrow, but a U on Mo or W can also open a gap in a crystal that is really a metal.", "r²SCAN+U can choose the wrong magnetic order, or give one to a crystal that really has none."], "caution": "Some of these results are doubtful; see the notes after them.", "structure": {"cell": {"a": 5.336, "b": 17.548, "c": 6.65, "beta": 90.23}, "sites": [["Mo", "2a", 0.001, 0, 0.2567], ["Mo", "2a", 0.0151, 0.6645, 1.1037], ["Mo", "2a", 0.5079, 0.5771, 0.4108], ["Mo", "2a", 0.4989, -0.2554, 0.7626], ["S", "2a", 0.0194, -0.1868, 0.451], ["S", "2a", 0.4776, 0.9318, 0.9494], ["O", "2a", 0.0029, 0.0783, 0.0856], ["O", "2a", 0.0146, 0.767, 1.2652], ["O", "2a", 0.2784, 1.02, 0.3856], ["O", "2a", 0.1734, 0.2883, 0.4081], ["O", "2a", 0.208, 0.5355, 0.5636], ["O", "2a", 0.2011, 0.1192, 0.7256], ["O", "2a", -0.0345, 0.8925, 0.3922], ["O", "2a", 0.2716, 0.8102, 0.5429], ["O", "2a", 0.466, 0.3519, 0.1015], ["O", "2a", 0.2994, 0.6333, 0.2101], ["O", "2a", 0.2844, 0.21, 1.0598], ["O", "2a", 0.3313, 0.4587, -0.0914], ["O", "2a", 0.2205, 0.7253, 0.8896], ["O", "2a", 0.2252, -0.0651, 1.0399], ["O", "2a", 0.5037, 0.1678, 0.4068], ["O", "2a", 0.4842, 0.976, 0.7622]], "relaxed_in": "r²SCAN+U (U = 2.7 eV on Mo)", "starting_structure": "a guess, made by putting other elements into another crystal's structure, and relaxing or resizing it with learned potentials"}, "values": {"sites": {"Mo1": {"Vzz_1e21_V_per_m2": 5.56, "asymmetry": 0.6, "isotope": "95Mo", "quadrupole_coupling_size_MHz": 2.96, "highest_NQR_line_MHz": 0.836}, "Mo2": {"Vzz_1e21_V_per_m2": -10.9, "asymmetry": 0.25, "isotope": "95Mo", "quadrupole_coupling_size_MHz": 5.81, "highest_NQR_line_MHz": 1.72}, "Mo3": {"Vzz_1e21_V_per_m2": -7.56, "asymmetry": 0.86, "isotope": "95Mo", "quadrupole_coupling_size_MHz": 4.02, "highest_NQR_line_MHz": 1.09}, "Mo4": {"Vzz_1e21_V_per_m2": -7.23, "asymmetry": 0.96, "isotope": "95Mo", "quadrupole_coupling_size_MHz": 3.85, "highest_NQR_line_MHz": 1.02}, "S1": {"Vzz_1e21_V_per_m2": -0.64, "asymmetry": 0.68, "isotope": "33S", "quadrupole_coupling_size_MHz": 1.07, "highest_NQR_line_MHz": 0.576}, "S2": {"Vzz_1e21_V_per_m2": -0.42, "asymmetry": 0.44, "isotope": "33S", "quadrupole_coupling_size_MHz": 0.702, "highest_NQR_line_MHz": 0.362}, "O1": {"Vzz_1e21_V_per_m2": 4.48, "asymmetry": 0.32, "Vzz_axis": "towards a neighbouring Mo", "isotope": "17O", "quadrupole_coupling_size_MHz": 2.78, "highest_NQR_line_MHz": 0.817}, "O2": {"Vzz_1e21_V_per_m2": 15.2, "asymmetry": 0.06, "Vzz_axis": "towards a neighbouring S", "isotope": "17O", "quadrupole_coupling_size_MHz": 9.38, "highest_NQR_line_MHz": 2.81}, "O3": {"Vzz_1e21_V_per_m2": 2.65, "asymmetry": 0.89, "Vzz_axis": "at 21° to its shortest bond (to Mo)", "isotope": "17O", "quadrupole_coupling_size_MHz": 1.64, "highest_NQR_line_MHz": 0.441}, "O4": {"Vzz_1e21_V_per_m2": 15.0, "asymmetry": 0.04, "Vzz_axis": "towards a neighbouring S", "isotope": "17O", "quadrupole_coupling_size_MHz": 9.27, "highest_NQR_line_MHz": 2.78}, "O5": {"Vzz_1e21_V_per_m2": 2.27, "asymmetry": 0.9, "Vzz_axis": "towards a neighbouring Mo", "isotope": "17O", "quadrupole_coupling_size_MHz": 1.4, "highest_NQR_line_MHz": 0.377}, "O6": {"Vzz_1e21_V_per_m2": 3.38, "asymmetry": 0.83, "Vzz_axis": "towards a neighbouring Mo", "isotope": "17O", "quadrupole_coupling_size_MHz": 2.09, "highest_NQR_line_MHz": 0.57}, "O7": {"Vzz_1e21_V_per_m2": 15.4, "asymmetry": 0.02, "Vzz_axis": "towards a neighbouring S", "isotope": "17O", "quadrupole_coupling_size_MHz": 9.51, "highest_NQR_line_MHz": 2.85}, "O8": {"Vzz_1e21_V_per_m2": 15.0, "asymmetry": 0.1, "Vzz_axis": "towards a neighbouring S", "isotope": "17O", "quadrupole_coupling_size_MHz": 9.29, "highest_NQR_line_MHz": 2.78}, "O9": {"Vzz_1e21_V_per_m2": 15.2, "asymmetry": 0.07, "Vzz_axis": "towards a neighbouring S", "isotope": "17O", "quadrupole_coupling_size_MHz": 9.38, "highest_NQR_line_MHz": 2.81}, "O10": {"Vzz_1e21_V_per_m2": -3.28, "asymmetry": 0.04, "Vzz_axis": "at 65° to its shortest bond (to Mo)", "isotope": "17O", "quadrupole_coupling_size_MHz": 2.03, "highest_NQR_line_MHz": 0.609}, "O11": {"Vzz_1e21_V_per_m2": 2.71, "asymmetry": 0.7, "Vzz_axis": "towards a neighbouring Mo", "isotope": "17O", "quadrupole_coupling_size_MHz": 1.67, "highest_NQR_line_MHz": 0.465}, "O12": {"Vzz_1e21_V_per_m2": 14.9, "asymmetry": 0.04, "Vzz_axis": "towards a neighbouring S", "isotope": "17O", "quadrupole_coupling_size_MHz": 9.24, "highest_NQR_line_MHz": 2.77}, "O13": {"Vzz_1e21_V_per_m2": 2.86, "asymmetry": 0.66, "Vzz_axis": "at 20° to its shortest bond (to Mo)", "isotope": "17O", "quadrupole_coupling_size_MHz": 1.77, "highest_NQR_line_MHz": 0.495}, "O14": {"Vzz_1e21_V_per_m2": 14.9, "asymmetry": 0.11, "Vzz_axis": "towards a neighbouring S", "isotope": "17O", "quadrupole_coupling_size_MHz": 9.24, "highest_NQR_line_MHz": 2.76}, "O15": {"Vzz_1e21_V_per_m2": 3.34, "asymmetry": 0.52, "Vzz_axis": "at 15° to its shortest bond (to Mo)", "isotope": "17O", "quadrupole_coupling_size_MHz": 2.07, "highest_NQR_line_MHz": 0.592}, "O16": {"Vzz_1e21_V_per_m2": 14.8, "asymmetry": 0.08, "Vzz_axis": "towards a neighbouring S", "isotope": "17O", "quadrupole_coupling_size_MHz": 9.19, "highest_NQR_line_MHz": 2.75}}}, "ground_state": {"method": "r²SCAN+U", "program": "dft", "energy_above_hull_meV_per_atom": 5, "magnetic_order": "antiferromagnetic"}, "notes_on_the_results": {"notes": ["By Löwdin's projections, O2's p orbital along the axis of Vzz holds 1.44 electrons, and the two across it 1.79 each on average; O7's p orbital along the axis of Vzz holds 1.45 electrons, and the two across it 1.79 each on average; O9's p orbital along the axis of Vzz holds 1.45 electrons, and the two across it 1.79 each on average. These counts move charge from anions to cations, so they compare only between sites with like neighbours, and to about 0.03 electron. In our tests such counts followed large changes of a gradient, but not always those of about 10%.", "Where the asymmetry is near 1, Vzz's sign and axis say little.", "The remaining notes are on the crystal's structure and ground state.", "The crystal's relaxation moved far from the starting structure.", "The electrons with a U may settle in several states, and this is the lowest that a search found in this cell."]}, "run_times": {"this_property": ["r²SCAN+U single point with electric field gradients (88 atoms, 40 k-points, spin-polarised): 9.9 min on 16 vCPUs (Intel Xeon).", "r²SCAN+U single point (88 atoms, 40 k-points, spin-polarised): 17 min on 16 vCPUs (Intel Xeon).", "Together these used 7.2 vCPU-hours."]}}